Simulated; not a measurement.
{"formula": "MnRu4Ge3", "space_group": "I4/mmm", "property": "magnetic ground state among collinear orders", "method": {"name": "r²SCAN", "program": "dft", "known_error": "On metals of V to Ni other than oxides and halides in our tests, it told rightly whether a magnet has a net moment or is an antiferromagnet in 82 of 96, made strong magnets' net moments 14% too large on average, and gave moments to 13 of 22 that have no magnetic order. Its competing phases and elements may have used any of our builds. Put on one zero, their energies agreed within 0.13 meV per atom in nine of ten, but about one magnetic run in fifty ended in another state."}, "notes": ["The moments are spins alone, and a site's is that within a sphere whose radius is about 0.4 of its atom's shortest bond.", "Plain r²SCAN's moments in the antiferromagnetic metals that we tested were about right where the measured ones are large, but 1 to 2 μB too high where those are about 2 μB or less. Plain r²SCAN also gives moments, small or large, to many metals that have no magnetic order."], "caution": "Some of these results are doubtful; see the notes after them.", "structure": {"cell": {"a": 4.239, "c": 12.023}, "sites": [["Mn", "2a", 0, 0, 0], ["Ru", "8g", 0, 0.5, 0.1268], ["Ge", "2b", 0, 0, 0.5], ["Ge", "4e", 0, 0, 0.2451]], "relaxed_in": "r²SCAN", "starting_structure": "a calculated one from the Alexandria database"}, "values": {"magnetic_order": "antiferromagnetic", "kind_of_order_is_decided_in_this_method": true, "net_moment_μB_per_formula_unit": 0.0, "site_moments_μB": {"Mn": [3.55, -3.55], "Ru": [0.09, -0.09, 0.0]}, "list_of_orders": [{"order": "the ground state's order (spins opposed in half of the Mn–Mn pairs at 4.24 Å and half at 6.72 Å)", "energy_meV_per_magnetic_atom": -85}, {"order": "spins opposed in none of the Mn–Mn pairs at 4.24 Å and all at 6.72 Å", "energy_meV_per_magnetic_atom": -23}, {"order": "spins opposed in all of the Mn–Mn pairs at 4.24 Å and half at 6.72 Å", "energy_meV_per_magnetic_atom": -4.3}, {"order": "parallel spins", "energy_meV_per_magnetic_atom": 0}]}, "ground_state": {"method": "r²SCAN", "program": "dft", "energy_above_hull_meV_per_atom": 44}, "notes_on_the_results": {"notes": ["By their coarse meshes of k-points, the list's energies can be several meV off.", "Spins are opposed in half of the Mn–Mn pairs at 4.24 Å and in all at 5.99 Å. The spins form alternating (101) layers, 4.0 Å apart.", "This is the lowest state found from four collinear starts. The list's distances and energies, per Mn, are from rougher runs with fewer k-points, on the structure relaxed from parallel spins. With the two compared states relaxed and with the full k-points, this state lies 85 meV per Mn below parallel spins.", "In its magnetic order, a distortion strains the crystal by up to 0.2% and shifts atoms by up to 0.01 Å, which is averaged out in the structure that is given."]}}